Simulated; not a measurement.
{"formula": "TlAsSe2", "space_group": "P2_1/c", "property": "relaxed structure and ground state", "method": {"name": "vdW-DF2", "program": "VASP 6.6.1", "in_general": "The crystal is relaxed with density functional theory in VASP, a plane-wave PAW code, using vdW-DF2, a nonlocal van der Waals functional, with spin. DFT starts from a learned potential's guess (PET-MAD or PET-OMat) where that lies near the starting structure, and from the starting structure too where the guess goes far. A few collinear magnetic orders are tried wherever a moment survives, and the relaxation keeps the starting symmetry unless such an order lowers it. All this is at 0 K, for perfectly ordered crystals, without zero-point energy, spin–orbit coupling or a Hubbard U. VASP gives the energies, forces and stresses, and our own optimiser moves the atoms and the cell, with the stress corrected for the finite cutoff.", "caveats": ["Spin–orbit coupling, which is left out, may narrow this gap. In our tests on 202 insulators with thallium, pooled over methods from PBE and r²SCAN to hybrids and G₀W₀, it took 0.15 eV off the gap in the median, and up to 1.0."]}, "structure": {"cell": {"a": 6.608, "b": 25.507, "c": 13.523, "beta": 110.65}, "sites": [["Tl", "4e", 0.069, 0.1753, 0.2674], ["Tl", "4e", 0.1143, 0.5653, 0.61], ["Tl", "4e", 0.1471, 0.0838, 0.6236], ["Tl", "4e", 0.3222, 0.1713, 1.0001], ["As", "4e", 0.2155, 0.7168, 0.0121], ["As", "4e", 0.344, 0.6903, 0.759], ["As", "4e", 0.4108, 0.5466, 0.3492], ["As", "4e", 0.4332, 0.0516, 0.3954], ["Se", "4e", -0.0297, 0.6931, 0.754], ["Se", "4e", 0.1641, 0.6895, 0.4854], ["Se", "4e", 0.2127, 0.0586, 0.1562], ["Se", "4e", 0.2225, 0.5581, 0.145], ["Se", "4e", 0.3666, 0.0479, 0.8669], ["Se", "4e", 0.3598, 0.5447, 0.8929], ["Se", "4e", 0.4491, 0.1963, 0.5396], ["Se", "4e", 0.4162, 0.715, 0.2169]], "relaxed_in": "vdW-DF2", "starting_structure": "a measured one from the Crystallography Open Database", "before_relaxation": {"space_group": "P2_1/c", "cell": {"a": 6.243, "b": 23.633, "c": 12.356, "beta": 106.66}, "sites": [["Tl", "4e", 0.0498, 0.1782, 0.2779], ["Tl", "4e", 0.1452, 0.5642, 0.6038], ["Tl", "4e", 0.152, 0.0743, 0.6166], ["Tl", "4e", 0.3366, 0.1716, 0.9951], ["As", "4e", 0.2152, 0.7027, 0.0051], ["As", "4e", 0.3765, 0.6894, 0.7474], ["As", "4e", 0.4101, 0.554, 0.3598], ["As", "4e", 0.4202, 0.0562, 0.3914], ["Se", "4e", 0.0105, 0.6903, 0.7627], ["Se", "4e", 0.1473, 0.6957, 0.4812], ["Se", "4e", 0.2256, 0.065, 0.1639], ["Se", "4e", 0.2292, 0.5674, 0.1479], ["Se", "4e", 0.3398, 0.0442, 0.8714], ["Se", "4e", 0.345, 0.5416, 0.885], ["Se", "4e", 0.4364, 0.1938, 0.5487], ["Se", "4e", 0.4432, 0.7148, 0.2196]]}}, "values": {"volume_Å3_per_atom": 33.33, "density_g_per_cm3": 5.45, "formation_energy_eV_per_atom": -0.279, "band_gap_eV": 1.07, "least_direct_gap_eV": 1.1, "magnetic_order": "none"}, "measured": ["Measured at an unlisted temperature: a = 6.243 Å, b = 23.633 Å, c = 12.356 Å and β = 106.66° (Wacker and Kutoglu, Zeitschrift für Kristallographie - New Crystal Structures, 2003; COD 8100311). The relaxed volume is 22.1% larger. In the measured cell, the relaxed fractional coordinates put the farthest atom 0.34 Å from its measured place. One As atom's 3 nearest Se in the measured crystal lie at a mean of 2.44 Å, and in the relaxed one the same atoms lie at a mean of 2.53 Å. Either the calculation or the measurement may be at fault, since published coordinates are often much less sure than the cell."], "notes_on_the_results": {"notes": ["Relaxed TlAsSe₂: space group P2_1/c, 64 atoms in the primitive cell, 33.33 Å³ per atom, 5.45 g/cm³", "Neighbours: Tl1 and Tl2 have 6 Se at 3.24 to 3.69 Å [more Se from 3.96 Å]. Tl3 has 6 Se at 3.23 to 3.65 Å [1 more Se at 3.89 Å]. Tl4 has 7 Se at 3.32 to 3.78 Å. As1, As2 and As3 have 3 Se at 2.42 to 2.62 Å [AsSe₃ trigonal pyramid]. As4 has 3 Se (1 at 2.50, 1 at 2.53 and 1 at 2.71 Å) [AsSe₃ trigonal pyramid]. Se1 has 1 As at 2.45 Å and 3 Tl (1 at 3.34, 1 at 3.37 and 1 at 3.47 Å). Se2, Se3 and Se5 have 1 As at 2.42 to 2.53 Å and 4 Tl at 3.23 to 3.78 Å. Se4 and Se7 have 2 As at 2.53 to 2.61 Å (95 to 96° apart) and 2 Tl at 3.48 to 3.69 Å. Se6 and Se8 have 2 As at 2.50 to 2.71 Å (91 to 99° apart) and 3 Tl at 3.43 to 3.77 Å. The shortest Tl–As distance is 3.79 Å and Tl–Tl 3.85 Å.", "DFT ends in this structure both from the starting structure and from a learned potential's guess.", "Formation energy: −0.279 eV per atom, from hcp Tl (space group P6_3/mmc), grey As (space group R-3m) and trigonal Se (space group P3_121).", "Magnetism: no moments survive from a start with parallel spins.", "Band gap (vdW-DF2): 1.07 eV, indirect, from a point near k = (0.5, 0, −0.33) to Γ. The least direct gap is 1.10 eV, at the zone-boundary point k = (0.5, 0.5, 0). Spin–orbit coupling, which is left out, may narrow this gap. In our tests on 202 insulators with thallium, pooled over methods from PBE and r²SCAN to hybrids and G₀W₀, it took 0.15 eV off the gap in the median, and up to 1.0. Here k is in the reciprocal axes of the conventional cell."]}, "run_times": {"this_calculation": ["The learned potential PET-MAD, first guess at the structure, which DFT may not use (64 atoms): 17 s on 4 vCPUs (Intel Xeon).", "VASP, vdW-DF2 single point, 2 runs (64 atoms, 6 k-points, spin-polarised, light settings): 14 to 16 min each on 32 vCPUs (AMD EPYC).", "The learned potential PET-OMat, finite-difference Hessian to precondition DFT's relaxation, 5 runs (64 atoms): 20 to 31 s each on 4 vCPUs (AMD EPYC), summing to 1.9 min.", "VASP, vdW-DF2 relaxation, 5 runs (64 atoms): from 33 min (4 k-points, 3 steps) to 2.2 h (10 k-points, 6 steps) on 32 vCPUs, summing to 8.0 h.", "VASP, vdW-DF2 single point with band energies (64 atoms, 8 k-points, bands at 95 k-points): 4.1 h on 32 vCPUs (AMD EPYC).", "Together these used 402 vCPU-hours."]}}